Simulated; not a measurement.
{"formula": "Ca2ZnAs2", "space_group": "Cmc2_1", "property": "quasiparticle band gap", "method": {"name": "G₀W₀ from r²SCAN, without phonons or spin–orbit coupling, but for the values that name the coupling", "program": "our DFT code", "known_error": "In our tests on 44 semiconductors without heavy atoms, none an oxide, G₀W₀ from r²SCAN missed the measured band gap by 0.15 eV on average, and was more often too wide."}, "notes": ["For the gap with spin–orbit coupling, each band edge is moved as the coupling moves it in r²SCAN.", "Our DFT code gives the quasiparticle levels, and our own scripts extrapolate them in plane waves and k-points and interpolate them onto a denser mesh of k-points.", "Coordinates of k are in the reciprocal axes of the conventional cell."], "caution": "The crystal's structure or ground state is in some doubt; see the notes after the results.", "structure": {"cell": {"a": 4.188, "b": 15.888, "c": 7.13}, "sites": [["Ca", "4a", 0, 0.0303, 0], ["Ca", "4a", 0, 0.2037, 0.3334], ["Zn", "4a", 0, 0.4063, 0.1542], ["As", "4a", 0, 0.1706, 0.7426], ["As", "4a", 0, 0.4361, 0.7914]], "relaxed_in": "r²SCAN", "starting_structure": "a calculated one, made by putting other elements into a structure from the Materials Project or the Crystallography Open Database and relaxing it with the learned potential PET-OMat"}, "values": {"band_gap_eV": 1.87, "gap_type": "direct", "valence_top_at": "Γ", "conduction_bottom_at": "Γ", "least_direct_gap_eV": 1.87, "numerical_error_eV": 0.05, "quasiparticle_weight_at_valence_top": 0.77, "quasiparticle_weight_at_conduction_bottom": 0.79, "gap_between_the_same_states_in_r²SCAN_eV": 1.33, "gap_between_the_same_states_with_bare_exchange_eV": 6.5, "band_gap_with_spin_orbit_eV": 1.81, "least_direct_gap_with_spin_orbit_eV": 1.81}, "ground_state": {"method": "r²SCAN", "program": "our DFT code", "energy_above_hull_meV_per_atom": 0, "band_gap_eV": 1.24, "magnetic_order": "none"}, "notes_on_the_results": {"notes": ["In r²SCAN the conduction-band bottom lies elsewhere, at the zone-boundary point k = (0, 1, 0). G₀W₀ puts the band there 0.09 eV above its own bottom.", "On 80 k-points, with the screening and the empty bands cut off at 100 eV, G₀W₀'s gap is an unconverged 1.83 eV. Extrapolating the mesh, from 36 and 80 points, changes that by +0.01 eV. Extrapolating the basis, by runs with harder PAW files and cutoffs of up to 260 eV on a coarser mesh, and by a remainder that is fitted to higher cutoffs in small cells, changes it by +0.03 eV. The numerical error is about ±0.05 eV, mostly from the basis.", "The remaining notes are on the crystal's structure and ground state.", "Only estimates put some other structures of this formula higher, so one may still be lower. They rest partly on a stored DFT result in ABINIT's r²SCAN, shifted by a fit to the scale of our DFT code's r²SCAN, and partly on a structure that a learned potential relaxed, and DFT didn't."]}, "run_times": {"this_property": ["Our DFT code, G₀W₀@r²SCAN quasiparticle energies with their ground state, 2 runs (10 atoms): 18 s (36 k-points, 601 bands, 100 eV screening cutoff) and 38 s (4 k-points, 2,328 bands, 260 eV screening cutoff) on 16 vCPUs.", "Our DFT code, G₀W₀@r²SCAN quasiparticle energies with their ground state (10 atoms, 80 k-points, 601 bands, 100 eV screening cutoff): 78 s on 60 vCPUs (Intel Xeon).", "Our DFT code, G₀W₀@r²SCAN quasiparticle energies with their ground state, 3 runs (10 atoms, 4 k-points): from 16 s (601 bands, 100 eV screening cutoff) to 46 s (1,212 bands, 165 eV screening cutoff) on 4 vCPUs (Intel Xeon), summing to 85 s.", "Our DFT code, r²SCAN single point with band energies (10 atoms, 48 k-points, bands at 29 k-points): 32 s on 4 vCPUs (Intel Xeon).", "Our DFT code, r²SCAN+SOC single point with band energies (10 atoms, 48 k-points, with a search for the band edges over many further k-points): 16 s on 16 vCPUs (AMD EPYC).", "Together these used 1.8 vCPU-hours."]}}